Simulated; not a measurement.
{"formula": "(PCl4)(Cl3)", "space_group": "P-42_1m", "property": "spin–orbit splittings at the band edges", "method": {"name": "r²SCAN with spin–orbit coupling", "program": "dft", "known_error": "In our tests on 11 semiconductors with no atom heavier than tellurium, r²SCAN's split-off energies were typically 5% under the measured ones (in Carrier and Wei, arXiv:cond-mat/0403409), while its gaps are usually too narrow, and its spin splittings have had only one test against measurement (Sakano et al., arXiv:1205.3005)."}, "notes": ["The bands, and so the gap, were made self-consistent with spin–orbit coupling, with no atom moved.", "Coordinates of k are in the reciprocal axes of the conventional cell.", "The remaining notes are on the crystal's structure and ground state.", "DFT overbinds the Cl₃⁻ ion. In our test of the free ion, Cl⁻ and Cl₂ bind by 1.07 eV in CCSD(T), but by 1.50 in r²SCAN and 1.29 in HSE06. So a crystal that holds it can seem more stable than it is, by about that difference for each ion. In our tests on three salts of Br₃⁻ and I₃⁻, which are measured from the solid halogens, r²SCAN and HSE06 differed by under 0.1 eV, against 0.6 to 0.7 for those of F₃⁻.", "In a crystal of molecules, the gap in r²SCAN+rVV10 was typically 35 to 45% narrower than by G₀W₀ in our tests."], "caution": "The crystal's structure or ground state is in some doubt; see the notes after the results.", "values": {"r²SCAN_gap_without_the_coupling_eV": 2.9, "r²SCAN_gap_with_the_coupling_eV": 2.87, "valence_top_at": "near k = (0.33, 0, 0.5)", "conduction_bottom_at": "Z", "valence_spin_splitting_meV": 19, "valence_spin_splitting_coefficient_α_eV_Å": 0.09, "conduction_spin_splitting_meV": 0, "conduction_spin_splitting_coefficient_α_eV_Å": "under 0.05"}, "structure": {"cell": {"a": 9.095, "c": 5.62}, "sites": [["P", "2a", 0, 0, 0], ["Cl", "2c", 0, 0.5, 0.3371], ["Cl", "4e", 0.1788, 0.6788, 0.3383], ["Cl", "8f", 0.076, 0.8461, 0.7902]], "relaxed_in": "r²SCAN+rVV10", "starting_structure": "a calculated one, made by putting other elements into a structure from the Materials Project or the Crystallography Open Database and relaxing it with the learned potential PET-OMat"}, "ground_state": {"method": "r²SCAN+rVV10", "program": "dft", "energy_above_hull_meV_per_atom": 0, "magnetic_order": "none"}, "notes_on_the_results": {"notes": ["Without the coupling, neither edge is a threefold level that lies clear of the other bands, so no split-off energy is given.", "Spins at the valence edge: the band's two branches lie 19 meV apart. The edge lies 0.115 Å⁻¹ from R, where time reversal makes them meet, and 2.4 meV higher than the band there. Near R they part by 2αk, with a linear coefficient α of 0.09 eV Å along [1 0 0] and next to nothing across it. The spins keep mostly to one axis, along [1 0 0]. Their component along it makes up 100% of their squared length, with each direction of k weighted by its splitting squared. The points that are equivalent to it, or nearly, have other axes, and over them all the share is 50%. Rashba's pattern makes up 0% of the spins' squared length, with the same weights.", "Spins at the conduction edge: the band's two branches lie within 1 meV of each other. Near Z they have no splitting that is linear in k, or one with a coefficient under 0.05 eV Å. The fit gives about 0.021, which is too small to be resolved here.", "The remaining notes are on the crystal's structure and ground state.", "The crystal's relaxation moved far from the starting structure."]}, "run_times": {"this_property": ["r²SCAN single point, 2 runs (16 atoms): 16 s (24 k-points) and 26 s (80 k-points) on 4 vCPUs (Intel Xeon).", "r²SCAN single point with band energies, 3 runs (16 atoms, 24 k-points): from 21 s (bands at 11 k-points) to 31 s (bands at 25 k-points) on 4 vCPUs (Intel Xeon), summing to 82 s.", "r²SCAN+SOC single point with band energies (16 atoms, 24 k-points, with a search for the band edges over many further k-points): 65 s on 16 vCPUs (Intel Xeon).", "Together these used 26 vCPU-minutes."]}}